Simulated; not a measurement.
{"formula": "NaBaCrCl6", "space_group": "P312", "property": "altermagnetism and spin splitting", "method": {"name": "r²SCAN+U+rVV10 (U = 1 eV on Cr)", "program": "dft", "known_error": "Its classing of a given order agreed with a second analysis for all 137 antiferromagnets in our tests, so it is as sure as the calculated order and structure."}, "notes": ["These values belong to the calculated collinear order, which may well not be the real one, and another order would have others.", "The remaining notes are on the crystal's structure and ground state.", "In our tests on five chlorides and bromides, the gap in r²SCAN with a U was up to 1.5 eV too narrow.", "r²SCAN+U+rVV10 can choose the wrong magnetic order, or give one to a crystal that really has none."], "caution": "The crystal's structure or ground state is in some doubt; see the notes after the results.", "structure": {"cell": {"a": 6.708, "c": 6.35}, "sites": [["Na", "1a", 0, 0, 0], ["Ba", "1d", "1/3", "2/3", 0.5], ["Cr", "1e", "2/3", "1/3", 0], ["Cl", "6l", 0.3732, 0.0544, 0.7827]], "relaxed_in": "r²SCAN+U+rVV10 (U = 1 eV on Cr)", "starting_structure": "a calculated one from the Alexandria database"}, "values": {"is_altermagnet": false, "largest_spin_moment_within_a_sphere_μB": 2.75}, "ground_state": {"method": "r²SCAN+U+rVV10", "program": "dft", "energy_above_hull_meV_per_atom": 67, "magnetic_order": "antiferromagnetic", "kind_of_order_is_decided_in_this_method": false}, "notes_on_the_results": {"notes": ["In the calculated order, spins are opposed in all of the Cr–Cr pairs at 6.35 Å and in 2/3 at 6.71 Å. The real crystal's pattern can be another.", "It isn't an altermagnet, since a translation takes one spin's atoms to the other's, which makes the two spins' bands the same at every k-point. None of the orders that were searched is one.", "The remaining notes are on the crystal's structure and ground state.", "The magnetic order is undecided, since the lowest states are too close to rank with confidence.", "The gap depends on the order: in r²SCAN+U+rVV10 and on the same k-points, another state, with a net moment of 3.0 μB per formula unit, has a gap that is 0.13 eV narrower."]}}